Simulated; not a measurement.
{"series": "on zinc-blende ZnS(110), with one H₂S for each top Zn, a third of them split into SH and H: TiL₄ binds at S–H and loses L as HL", "what_changes": "the ligand L", "about": "These values are gathered from the members' own records, and the series may have further members that aren't given here. A pair of members is compared in the methods that have both. The methods disagree on it if two put it in opposite orders, each by more than any stated margin, and it's otherwise too close to tell if one is within that margin. Signs are counted likewise. A percentage is null where the mean size is within the margin. Agreement between methods doesn't show that they're right.", "quantities": [{"quantity": "the adsorption energy, in eV", "methods_and_checks": ["Plane-wave PAW DFT on slabs in the DFT code, with no zero-point terms. A learned potential proposed the structures, r²SCAN+rVV10 converged them, and any other method is a single point on those. This sort of step missed our check against measurements. Against 4 measured apparent activation energies, of silanes with silica's OH and of water with Al–CH₃, with zero-point terms added, r²SCAN+rVV10 was off by 0.27 eV on average (31% of their mean size), and too low in 2. On the same structures the error was 0.26 eV (30%) in HSE06-D3(BJ), 0.28 eV (33%) in rev-vdW-DF2, 0.48 eV (56%) in RPBE. Of 5 differences over 0.3 eV between those cases, r²SCAN+rVV10 had the right sign in 3, and was off by 0.45 eV (55%) on average. One reference was measured in supercritical CO₂, and one is our slope through two measured rates. No barrier of a metal precursor, or on a nitride, was checked. As a rough test of energies, one molecule's ligand exchanges in r²SCAN+rVV10 released this share of a whole cycle's measured heat, which includes the film's condensation: 72% for Al₂O₃. RPBE has no dispersion term, so can put a state that dispersion binds, as it does a large adsorbed molecule, far too high. The methods' agreement is therefore also counted without it."], "members": [{"member": "Cl", "r²SCAN+rVV10": -0.63, "HSE06-D3(BJ)": -0.82, "rev-vdW-DF2": -0.53, "RPBE": 0.4, "ωB97M-V": -0.7}, {"member": "NMe₂", "r²SCAN+rVV10": -0.7, "HSE06-D3(BJ)": -0.77, "rev-vdW-DF2": -0.59, "RPBE": 1.02, "ωB97M-V": -0.8}], "agreement": {"margin": 0.03, "all methods but RPBE": {"on_each_member's_sign": {"agree": 2, "disagree": 0}, "on_each_pair's_order": {"agree": 0, "disagree": 1}}, "all methods": {"on_each_member's_sign": {"agree": 0, "disagree": 2}, "on_each_pair's_order": {"agree": 0, "disagree": 1}}, "HSE06-D3(BJ) against r²SCAN+rVV10": {"on_each_member's_sign": {"agree": 2, "disagree": 0}, "on_each_pair's_order": {"agree": 0, "disagree": 1}, "mean_difference": -0.13, "mean_absolute_difference_as_percent_of_the_mean_size": 19.5, "mean_absolute_difference_in_changes_between_members_as_percent_of_their_mean_size": 171.4}, "rev-vdW-DF2 against r²SCAN+rVV10": {"on_each_member's_sign": {"agree": 2, "disagree": 0}, "on_each_pair's_order": {"agree": 1, "disagree": 0}, "mean_difference": 0.105, "mean_absolute_difference_as_percent_of_the_mean_size": 15.8, "mean_absolute_difference_in_changes_between_members_as_percent_of_their_mean_size": 14.3}, "ωB97M-V against r²SCAN+rVV10": {"on_each_member's_sign": {"agree": 2, "disagree": 0}, "on_each_pair's_order": {"agree": 1, "disagree": 0}, "mean_difference": -0.085, "mean_absolute_difference_as_percent_of_the_mean_size": 12.8, "mean_absolute_difference_in_changes_between_members_as_percent_of_their_mean_size": 42.9}, "RPBE against r²SCAN+rVV10": {"on_each_member's_sign": {"agree": 0, "disagree": 2}, "on_each_pair's_order": {"agree": 0, "disagree": 1}, "mean_difference": 1.38, "mean_absolute_difference_as_percent_of_the_mean_size": 206.8, "mean_absolute_difference_in_changes_between_members_as_percent_of_their_mean_size": 985.7}}}, {"quantity": "the reaction energy, in eV", "methods_and_checks": ["Plane-wave PAW DFT on slabs in the DFT code, with no zero-point terms. A learned potential proposed the structures, r²SCAN+rVV10 converged them, and any other method is a single point on those. This sort of step missed our check against measurements. Against 4 measured apparent activation energies, of silanes with silica's OH and of water with Al–CH₃, with zero-point terms added, r²SCAN+rVV10 was off by 0.27 eV on average (31% of their mean size), and too low in 2. On the same structures the error was 0.26 eV (30%) in HSE06-D3(BJ), 0.28 eV (33%) in rev-vdW-DF2, 0.48 eV (56%) in RPBE. Of 5 differences over 0.3 eV between those cases, r²SCAN+rVV10 had the right sign in 3, and was off by 0.45 eV (55%) on average. One reference was measured in supercritical CO₂, and one is our slope through two measured rates. No barrier of a metal precursor, or on a nitride, was checked. As a rough test of energies, one molecule's ligand exchanges in r²SCAN+rVV10 released this share of a whole cycle's measured heat, which includes the film's condensation: 72% for Al₂O₃. RPBE has no dispersion term, so can put a state that dispersion binds, as it does a large adsorbed molecule, far too high. The methods' agreement is therefore also counted without it."], "members": [{"member": "Cl", "r²SCAN+rVV10": -0.08, "HSE06-D3(BJ)": -0.31, "rev-vdW-DF2": -0.04, "RPBE": 0.55, "ωB97M-V": -0.2}, {"member": "NMe₂", "r²SCAN+rVV10": -1.11, "HSE06-D3(BJ)": -1.27, "rev-vdW-DF2": -0.99, "RPBE": -0.27, "ωB97M-V": -1.2}], "agreement": {"margin": 0.03, "all methods but RPBE": {"on_each_member's_sign": {"agree": 2, "disagree": 0}, "on_each_pair's_order": {"agree": 1, "disagree": 0}}, "all methods": {"on_each_member's_sign": {"agree": 1, "disagree": 1}, "on_each_pair's_order": {"agree": 1, "disagree": 0}}, "HSE06-D3(BJ) against r²SCAN+rVV10": {"on_each_member's_sign": {"agree": 2, "disagree": 0}, "on_each_pair's_order": {"agree": 1, "disagree": 0}, "mean_difference": -0.195, "mean_absolute_difference_as_percent_of_the_mean_size": 32.8, "mean_absolute_difference_in_changes_between_members_as_percent_of_their_mean_size": 6.8}, "rev-vdW-DF2 against r²SCAN+rVV10": {"on_each_member's_sign": {"agree": 2, "disagree": 0}, "on_each_pair's_order": {"agree": 1, "disagree": 0}, "mean_difference": 0.08, "mean_absolute_difference_as_percent_of_the_mean_size": 13.4, "mean_absolute_difference_in_changes_between_members_as_percent_of_their_mean_size": 7.8}, "ωB97M-V against r²SCAN+rVV10": {"on_each_member's_sign": {"agree": 2, "disagree": 0}, "on_each_pair's_order": {"agree": 1, "disagree": 0}, "mean_difference": -0.105, "mean_absolute_difference_as_percent_of_the_mean_size": 17.6, "mean_absolute_difference_in_changes_between_members_as_percent_of_their_mean_size": 2.9}, "RPBE against r²SCAN+rVV10": {"on_each_member's_sign": {"agree": 1, "disagree": 1}, "on_each_pair's_order": {"agree": 1, "disagree": 0}, "mean_difference": 0.735, "mean_absolute_difference_as_percent_of_the_mean_size": 123.5, "mean_absolute_difference_in_changes_between_members_as_percent_of_their_mean_size": 20.4}}}]}